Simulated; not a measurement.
{"formula": "Zn3P2", "space_group": "P4_2/nmc", "property": "an error bar on a formation energy", "method": {"name": "BEEF-vdW's ensemble, starting from the crystal as relaxed in r²SCAN", "program": "VASP 6.6.1", "settings": {"compare": "elements"}, "run_in": "BEEF-vdW", "as_run": ["Energies in BEEF-vdW, by VASP. Each spread is one standard deviation over its ensemble of functionals, with the structures and densities held.", "The crystal was relaxed again in BEEF-vdW, and its volume grew by 5.3%."], "by_quantity": ["formation energy: BEEF-vdW, with its ensemble's spread"], "in_general": "The crystal, its elements and competing phases are relaxed in BEEF-vdW, which has an ensemble of variants (Wellendorff et al., 2012). All variants are GGAs with the same dispersion, so their spread misses shared errors. Of our 124 nonmagnetic compounds, 65% had a measured enthalpy within one spread. BEEF-vdW's formation enthalpies averaged 0.18 eV per atom too shallow for insulators, 0.12 for carbides, nitrides and borides, and about right for intermetallics. VASP gives the energies, their parts, forces and stresses, and ASE makes the ensemble's members from the parts. Our own scripts step the structures to their minima, take differences between phases, and work out the members' spread and shares."}, "notes": ["Energies in BEEF-vdW, by VASP. Each spread is one standard deviation over its ensemble of functionals, with the structures and densities held.", "It wasn't set against any competing phase."], "structure": {"origin_choice": 2, "cell": {"a": 8.03, "c": 11.336}, "sites": [["Zn", "8g", 0.25, 0.0335, 0.1354], ["Zn", "8g", 0.25, 0.5029, 0.3972], ["Zn", "8g", 0.25, 0.5336, 0.8568], ["P", "4c", 0.75, 0.25, 0.0029], ["P", "4d", 0.25, 0.25, 0.4957], ["P", "8f", 0.0038, 0.9962, 0.25]], "relaxed_in": "r²SCAN", "starting_structure": "a measured one from the Crystallography Open Database"}, "values": {"formation_energy_in_BEEF-vdW_in_eV_per_atom": -0.212, "spread_of_the_formation_energy_over_BEEF-vdW's_ensemble_in_eV_per_atom": 0.052}, "notes_on_the_results": {"notes": ["The crystal was relaxed again in BEEF-vdW, and its volume grew by 5.3%.", "Formation energy: −0.212 eV per atom, with a spread of 0.052, from hcp Zn (space group P6_3/mmc) and black P (space group Cmce; measured enthalpies usually start from red P or else from white P, which lies higher)."], "on_the_method": {"uncertainty_of_the_calculation": {"formation energy": "0.05 eV per atom"}}}, "run_times": {"this_calculation": ["VASP, BEEF-vdW single point, 3 runs (40 atoms): from 91 s (8 k-points, light settings) to 4.0 min (32 k-points) on 32 vCPUs, summing to 9.3 min.", "The learned potential PET-OMat, finite-difference Hessian to precondition DFT's relaxation (40 atoms): 13 s on 4 vCPUs (Intel Xeon).", "VASP, BEEF-vdW relaxation (40 atoms, 18 k-points, 8 steps): 16 min on 32 vCPUs (AMD EPYC).", "VASP, BEEF-vdW single point with its error ensemble (40 atoms, 36 k-points): 5.0 min on 32 vCPUs (Intel Xeon).", "VASP, BEEF-vdW single point with its error ensemble, 2 runs: 27 s (4 atoms, 216 k-points) and 29 s (2 atoms, 4,400 k-points) on 16 vCPUs.", "Together these used 16 vCPU-hours."]}}